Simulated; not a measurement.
{"formula": "CaZrSi2O7", "space_group": "C2", "property": "point defect", "of": {"defect": "Si vacancy"}, "method": {"name": "HSE06 supercell at one k-point, with the atoms held where r²SCAN left them after a search in PBEsol, and corrected for its size", "program": "VASP 6.6.1, with our DFT code for the band gap and the permittivities, and pydefect 0.10.1 for the correction", "known_error": "This sort of defect wasn't checked systematically, but donors' levels deeper than 0.1 eV were 0.3 eV from measured ones on average, and anion vacancies' 0.5 eV."}, "notes": ["Charges from +4 to −4 were calculated, in a supercell of 88 atoms whose images lie 10.5 Å apart. There, at one mean-value k-point, away from Γ, VASP relaxed 72 defect structures with PBEsol, and then, with r²SCAN, the best at each charge that the defect held. A relaxation stops, often at its first step in the second functional, once it is predicted to gain under 4 meV more in the first or 8 meV in the second, and that gain is counted. One that runs out of steps may have up to 50 meV left. The size correction (after Kumagai and Oba) uses a static permittivity of 8.8 to 15.3 by axis.", "Only the nearest neighbours are listed, so longer bonds may be left out.", "The remaining notes are on the crystal's structure and ground state.", "The gap in r²SCAN is typically 20 to 30% too narrow, by our tests."], "caution": "Some of these results are doubtful; see the notes after them.", "values": {"host_band_gap_eV": 6.59, "stable_charges": [3, 2, 0, -2, -4], "further_charges_may_be_stable": true, "transition_levels": [{"charges": "+3/+2", "above_valence_band_eV": 1.13, "below_conduction_band_eV": 5.46}, {"charges": "+2/0", "above_valence_band_eV": 2.16, "below_conduction_band_eV": 4.44}, {"charges": "0/-2", "above_valence_band_eV": 2.71, "below_conduction_band_eV": 3.89}, {"charges": "-2/-4", "above_valence_band_eV": 3.4, "below_conduction_band_eV": 3.19}]}, "structure": {"cell": {"a": 6.855, "b": 8.675, "c": 4.69, "beta": 101.52}, "sites": [["Ca", "2a", 0, 0, 0], ["Zr", "2a", 0, 0.6084, 0], ["Si", "4c", 0.2132, 0.2858, 0.4186], ["O", "2b", 0, 0.2338, 0.5], ["O", "4c", 0.1247, 0.7929, 0.2802], ["O", "4c", 0.1909, 0.4469, 0.2366], ["O", "4c", 0.235, 0.6464, 0.7872]], "relaxed_in": "r²SCAN", "starting_structure": "a measured one from the Crystallography Open Database"}, "ground_state": {"method": "r²SCAN", "program": "our DFT code", "energy_above_hull_meV_per_atom": 9, "magnetic_order": "none"}, "notes_on_the_results": {"notes": ["VASP then ran HSE06 on eight of the defect's structures and on the perfect cell, with the atoms held. Those are the states that were stable in r²SCAN or might become so, and the hybrid hasn't tested any other charge. The valence-band top is the perfect cell's highest level, moved by r²SCAN's step from its k-point to the true top, and the gap of 6.6 eV is HSE06's by our DFT code.", "As the Fermi level rises through the gap, the defect's charge goes from +3 to +2, then 0, then −2, then −4. (+3/+2) lies 1.13 eV above the valence-band top and 5.46 eV below the conduction-band bottom. (+2/0) lies 2.16 eV above the valence-band top and 4.44 eV below the conduction-band bottom. It takes more than one electron at once (negative U), and there the charge +1 lies 0.13 eV higher. (0/−2) lies 2.71 eV above the valence-band top and 3.89 eV below the conduction-band bottom. It takes more than one electron at once, but there the charge −1 lies 0.08 eV higher, so near that a negative U isn't shown. (−2/−4) lies 3.40 eV above the valence-band top and 3.19 eV below the conduction-band bottom. It takes more than one electron at once (negative U), and there the charge −3 lies 0.47 eV higher.", "Counting from the valence-band top, the study from r²SCAN's energies, in the same gap, has (+3/+2) at 1.51 eV; (+2/+1) at 1.94 eV; (+1/0) at 2.25 eV; (0/−1) at 2.52 eV; (−1/−2) at 2.71 eV; (−2/−4) at 3.35 eV.", "At a charge of −4, its 4 nearest O (at first 1.61 to 1.65 Å away) move by 0.2 to 0.6 Å outwards. At a charge of −2, its 4 nearest O (at first 1.61 to 1.65 Å away) move by up to 0.4 Å outwards and 0.2 Å inwards, and two O have formed a bond of 1.43 Å. At a charge of 0, one O atom nearby moves 1.9 Å, into the empty site, and then has 2 O at 1.45 Å. At a charge of +2, one O atom nearby moves 1.4 Å, and then has 2 O at 1.42 to 1.45 Å, while one other O atom moves 1.2 Å towards the site, and 4 atoms have between them formed 3 O–O bonds of 1.42 to 1.45 Å. At a charge of +3, with one unpaired electron and 94% of the atoms' spin on two O, one O atom nearby moves 2.5 Å, into the empty site, and then has 1 O at 1.28 Å, while 2 other O atoms move 1.4 to 2.5 Å, and 4 atoms have between them formed 2 O–O bonds of 1.29 Å.", "At a charge of +3, HSE06 leaves a force of 1.7 eV/Å, net of any in the perfect cell, on an atom, so that state might gain up to some tenths of an eV by relaxing.", "At a charge of −1 at least one starting structure didn't settle, or rearranged the whole cell, and is left out. At a charge of −2 or above, the vacancy's holes can bond the anions around it in many ways. So further starting structures brought those anions together, or moved one towards the empty site. The most promising new structures, if any, were also relaxed in r²SCAN, and count where it finds them clearly lower. A still lower one isn't ruled out.", "HSE06 often makes so wide a gap too narrow, by a few tenths of an eV or, in the widest, by over 2 eV, so levels may lie further from one edge or both than is given, and one just inside the true gap may be missed."]}, "run_times": {"this_property": ["Our DFT code, r²SCAN single point (11 atoms, 75 k-points): 9 s on 4 vCPUs (AMD EPYC).", "Our DFT code, HSE06 single point with band energies (11 atoms, 36 k-points, bands at 3 k-points): 34 s on 16 vCPUs (AMD EPYC).", "Our DFT code, r²SCAN single point with band energies (11 atoms, 144 k-points, bands at 4 k-points): 11 s on 4 vCPUs (AMD EPYC).", "Our DFT code, r²SCAN DFPT Γ-point phonons, permittivity and Born charges with their ground state (11 atoms, 75 k-points, further k-points of its own for the field's response): 24 s on 16 vCPUs (AMD EPYC).", "pydefect, finite-size charge corrections, 69 runs: 2 to 4 s each on 4 vCPUs, summing to 3.1 min.", "Its runs, timed or not, include those on the perfect crystal, and the semilocal search for the defect's structures."]}}